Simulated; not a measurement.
{"formula": "Sr2AtO6H", "space_group": "P1", "property": "spin–orbit splittings at the band edges", "method": {"name": "r²SCAN with spin–orbit coupling", "program": "dft", "known_error": "In our tests on 11 semiconductors with no atom heavier than tellurium, r²SCAN's split-off energies were typically 5% under the measured ones (in Carrier and Wei, arXiv:cond-mat/0403409), while its gaps are usually too narrow, and its spin splittings have had only one test against measurement (Sakano et al., arXiv:1205.3005)."}, "notes": ["The bands, and so the gap, were made self-consistent with spin–orbit coupling, with no atom moved.", "Coordinates of k are in the reciprocal axes of the conventional cell.", "The remaining notes are on the crystal's structure and ground state.", "Nearly all the compounds of At from which the hull is built are copies of like elements' compounds, so a missing competing phase is likelier than usual.", "Spin–orbit coupling, left out unless a result names it, is strong in At. In our r²SCAN tests it raised four astatides' formation energies by 0.2 eV per At atom, lowered KAtF₄'s by as much, and narrowed the astatides' gaps by up to 0.9 eV.", "The gap in r²SCAN is typically 20 to 30% too narrow, by our tests."], "values": {"r²SCAN_gap_without_the_coupling_eV": 1.81, "r²SCAN_gap_with_the_coupling_eV": 1.85, "valence_top_at": "near k = (−0.01, 0.48, 0.05)", "conduction_bottom_at": "Γ", "valence_spin_splitting_meV": 6, "valence_spin_splitting_coefficient_α_eV_Å": 0.06, "conduction_spin_splitting_meV": 0, "conduction_spin_splitting_coefficient_α_eV_Å": 0.06}, "structure": {"cell": {"a": 5.327, "b": 5.913, "c": 5.922, "alpha": 94.65, "beta": 114.7, "gamma": 116.71}, "sites": [["Sr", "1a", 0, 0, 0], ["Sr", "1a", 0.0453, 0.5734, 0.4699], ["At", "1a", 0.5291, 0.294, 0.7287], ["O", "1a", 0.0577, 0.1368, 0.4746], ["O", "1a", 0.4419, 1.0123, 0.3974], ["O", "1a", 0.4245, 0.9913, 0.8678], ["O", "1a", 0.6151, 0.5834, 0.5695], ["O", "1a", 0.6179, 0.5345, 0.0345], ["O", "1a", 0.9818, 0.3954, 0.8818], ["H", "1a", 0.6369, 1.0143, 0.4232]], "relaxed_in": "r²SCAN", "starting_structure": "a guess, made by putting other elements into another crystal's structure, with its cell estimated from like compounds, by learned potentials and a fit to DFT's volumes"}, "ground_state": {"method": "r²SCAN", "program": "dft", "energy_above_hull_meV_per_atom": 58, "magnetic_order": "none"}, "notes_on_the_results": {"notes": ["Without the coupling, the valence edge at the zone-boundary point k = (0, 0.5, 0) has three levels within 250 meV. With it, the second pair of levels there lies 104 meV lower than the first, and the third 253 meV lower. The closest fit to one threefold level has a split-off energy of 34 meV. That doesn't count as a value, since unrelated levels can fit so small an energy by chance.", "Without the coupling, the conduction edge isn't a threefold level that lies clear of the other bands, so it gets no split-off energy.", "Spins at the valence edge: the band's two branches lie 6.2 meV apart. The edge lies 0.058 Å⁻¹ from the zone-boundary point k = (0, 0.5, 0), where time reversal makes them meet, and 1.7 meV higher than the band there. Near that point they part by 2αk, with a linear coefficient α of 0.06 eV Å roughly along [1 0 2] and next to nothing across it. The spins keep mostly to one axis, roughly along [1 3 0]. Their component along it makes up 99% of their squared length, with each direction of k weighted by its splitting squared. Rashba's pattern makes up 45% of the spins' squared length, with the same weights.", "Spins at the conduction edge: the band's two branches lie within 1 meV of each other. Near Γ they part by 2αk, with a linear coefficient α of 0.06 eV Å along [3 1 −2], under 0.05 roughly along [3 −1 3], and next to nothing at right angles to both. The spins circle round the point at right angles to k, in Rashba's pattern. Their component along any one axis makes up at most 70% of their squared length, with each direction of k weighted by its splitting squared. Rashba's pattern makes up 86% of the spins' squared length, with the same weights."]}, "run_times": {"this_property": ["r²SCAN+SOC single point with band energies (10 atoms, 80 k-points, with a search for the band edges over many further k-points): 3.5 min on 16 vCPUs (Intel Xeon)."]}}